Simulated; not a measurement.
{"formula": "Sr2AuP", "space_group": "P2_1/m", "property": "Seebeck coefficient against doping and temperature", "of": {"carriers": "electrons"}, "method": {"name": "Boltzmann equation at a constant relaxation time, on r²SCAN's bands with spin–orbit coupling and without rVV10", "program": "The DFT code and BoltzTraP2 26.3.1", "known_error": "In our tests on 18 doped crystals with gaps under 1 eV in r²SCAN, it missed 76 measured coefficients by 24 μV/K in the median, and nine in ten by under 100."}, "notes": ["BoltzTraP2 interpolated the bands from 560 k-points that symmetry leaves distinct, and misses further points near the edges by about 1 meV.", "Each mass is that of one parabolic band with as many electrons and the same conductivity or Seebeck coefficient. Those are of the electrons alone, and count the undoped crystal's own among them.", "The values without an axis are for grains of all orientations side by side. In so low a symmetry the axes are the conductivity's principal ones, which are found anew at each doping and temperature.", "While one sign of carrier conducts, the coefficient depends on how the relaxation time changes with energy, and not on its length. The second set of values has scattering in proportion to the density of states, which in doped crystals missed measurements by more, nearly always falling short, and sometimes had the wrong sign.", "Doping only moves the Fermi level in the static crystal's bands, which is crude at 10²¹ per cm³. Phonon drag and polarons are left out, and whether the crystal can be so doped or so heated isn't calculated."], "caution": "Some of these results are doubtful; see the notes after them.", "values": {"net_doping_per_cm3": [1e+18, 1e+19, 1e+20, 1e+21], "seebeck_coefficient_microvolt_per_K": {"300 K": [-475, -279, -101, -41], "600 K": [-560, -362, -176, -81], "900 K": [-529, -430, -243, -116]}, "seebeck_coefficient_with_scattering_by_density_of_states_microvolt_per_K": {"300 K": [-432, -241, -76, 37], "600 K": [-511, -314, -123, 28], "900 K": [-525, -360, -165, -3]}, "seebeck_coefficient_by_axis_microvolt_per_K": {"best conducting": {"300 K": [-475, -279, -101, -34], "600 K": [-557, -360, -172, -69], "900 K": [-564, -423, -234, -103]}, "second": {"300 K": [-476, -280, -101, -66], "600 K": [-564, -367, -183, -106], "900 K": [-375, -442, -260, -164]}, "third": {"300 K": [-467, -274, -109, -67], "600 K": [-580, -384, -207, -125], "900 K": [-454, -479, -298, -136]}}, "conductivity_over_relaxation_time_1e18_per_ohm_m_s": {"300 K": [0.075, 0.74, 6.9, 37], "600 K": [0.065, 0.65, 6.0, 35], "900 K": [0.067, 0.52, 4.9, 32]}, "conductivity_over_relaxation_time_by_axis_1e18_per_ohm_m_s": {"best conducting": {"300 K": [0.18, 1.8, 17, 85], "600 K": [0.16, 1.6, 15, 78], "900 K": [0.15, 1.2, 12, 71]}, "second": {"300 K": [0.024, 0.24, 2.2, 14], "600 K": [0.021, 0.21, 2.0, 14], "900 K": [0.026, 0.18, 1.7, 13]}, "third": {"300 K": [0.017, 0.17, 1.5, 13], "600 K": [0.015, 0.15, 1.5, 13], "900 K": [0.02, 0.15, 1.4, 13]}}, "undoped_seebeck_coefficient_microvolt_per_K": {"600 K": -424, "900 K": -294}, "undoped_seebeck_coefficient_with_scattering_by_density_of_states_microvolt_per_K": {"600 K": -744, "900 K": -521}, "undoped_seebeck_coefficient_by_axis_microvolt_per_K": {"best conducting": {"600 K": -637, "900 K": -463}, "second": {"600 K": 98, "900 K": 133}, "third": {"600 K": 128, "900 K": 11}}, "undoped_conductivity_over_relaxation_time_1e18_per_ohm_m_s": {"600 K": 0.0008, "900 K": 0.035}, "undoped_conductivity_over_relaxation_time_by_axis_1e18_per_ohm_m_s": {"best conducting": {"600 K": 0.0017, "900 K": 0.072}, "second": {"600 K": 0.00039, "900 K": 0.019}, "third": {"600 K": 0.0003, "900 K": 0.014}}, "undoped_carriers_of_each_sign_per_cm3": {"600 K": 9000000000000000.0, "900 K": 4.9e+17}, "fermi_level_above_the_conduction_band_bottom_eV": {"300 K": [-0.08, -0.02, 0.08, 0.3], "600 K": [-0.22, -0.09, 0.05, 0.28], "900 K": [-0.37, -0.2, -0.01, 0.24]}, "conductivity_mass_in_electron_masses": {"300 K": [0.38, 0.38, 0.41, 0.76], "600 K": [0.43, 0.43, 0.47, 0.81], "900 K": [0.54, 0.54, 0.57, 0.87]}, "seebeck_mass_in_electron_masses": {"300 K": [0.86, 0.86, 0.79, 1.4], "600 K": [0.84, 0.84, 0.84, 1.4], "900 K": [0.95, 0.96, 1.0, 1.4]}, "highest_power_factor_over_relaxation_time_1e10_W_per_m_K2_s": {"300 K": 8.1, "600 K": 23, "900 K": 43}, "doping_at_that_power_factor_per_cm3": {"300 K": 5e+19, "600 K": 1e+21, "900 K": 1e+21}, "seebeck_coefficient_at_that_power_factor_microvolt_per_K": {"300 K": -156, "600 K": -81, "900 K": -116}, "with_a_coefficient_of_at_least_100_microvolt_per_K": {"highest_power_factor_over_relaxation_time_1e10_W_per_m_K2_s": {"600 K": 20}, "doping_at_that_power_factor_per_cm3": {"600 K": 4e+20}, "seebeck_coefficient_at_that_power_factor_microvolt_per_K": {"600 K": -100}}, "gap_of_these_bands_eV": 0.98}, "structure": {"cell": {"a": 6.126, "b": 4.659, "c": 8.18, "beta": 109.82}, "sites": [["Sr", "2e", 0.2263, 0.25, 0.4338], ["Sr", "2e", 0.2398, 0.25, 0.9323], ["Au", "2e", 0.6841, 0.25, 0.7945], ["P", "2e", 0.6745, 0.25, 0.295]], "relaxed_in": "r²SCAN+rVV10", "starting_structure": "a calculated one from the Alexandria database"}, "ground_state": {"method": "r²SCAN+rVV10", "program": "dft", "energy_above_hull_meV_per_atom": 37, "magnetic_order": "none"}, "notes_on_the_results": {"notes": ["The undoped crystal's own electrons and holes change the coefficient by 10 μV/K or more up to 10¹⁸ per cm³ at 900 K, and the second set's often at heavier doping and lower temperature too. Those values hang on the gap, and on giving electrons and holes the same relaxation time. r²SCAN usually makes a gap too narrow. HSE06 gives these bands a gap of 1.18 eV.", "The bands have a gap of 0.98 eV, against a gap of 1.01 eV without spin–orbit coupling.", "Within 0.3 eV of their bottom, the conduction bands have minima at a point near k = (0.15, 0, −0.56) (2 valleys) and at a point near k = (0.4, 0, −0.4) (2 valleys, 0.22 eV higher). Here k is in the reciprocal axes of the conventional cell. Valleys with a barrier of under 15 meV between them count as one.", "The undoped values hang on the gap, and the coefficient above all on the assumption that electrons and holes have the same relaxation time. At 600 K they hold only for a perfect crystal, since a real one's defects can outnumber so few carriers. At 300 K the gap is too wide for the sums to give them.", "The highest power factor is sought among the dopings of 10¹⁷ to 10²¹ per cm³ that give the coefficient the carriers' own sign, and leave the Fermi level within 0.5 eV of the gap. At 600 and 900 K it is still rising at one of those limits. At 600 K its coefficient is under 100 μV/K in size, so the carriers' own conduction of heat would leave a poor thermoelectric.", "The remaining notes are on the crystal's structure and ground state.", "An estimate puts this formula's other structure higher. It rests on a stored DFT result in the DFT code's r²SCAN, shifted by a fit to the scale of the DFT code's r²SCAN+rVV10. Only the shift depends on a structure that a learned potential relaxed.", "At its size, the gap in r²SCAN+rVV10 is typically 20 to 40% too narrow, by our tests, and can be under half the real one."]}, "run_times": {"this_property": ["r²SCAN single point, 2 runs (8 atoms): 10 s (40 k-points) and 15 s (200 k-points) on 4 vCPUs (AMD EPYC).", "r²SCAN single point with band energies, 4 runs (8 atoms, 40 k-points): from 8 s (bands at 35 k-points) to 22 s (bands at 108 k-points) on 4 vCPUs (AMD EPYC), summing to 56 s.", "r²SCAN+SOC single point with band energies, 4 runs (8 atoms, 40 k-points): from 19 s (bands at 83 k-points) to 32 s (bands at 185 k-points) on 16 vCPUs (Intel Xeon), summing to 1.8 min.", "BoltzTraP2, band interpolation and Boltzmann transport (8 atoms, 10 bands, 560 irreducible k-points): 31 s on 4 vCPUs (AMD EPYC).", "BoltzTraP2, band interpolation and search for valleys (8 atoms, 10 bands, 560 irreducible k-points): 22 s on 4 vCPUs (AMD EPYC).", "Together these used 38 vCPU-minutes."]}}